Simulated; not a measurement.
{"formula": "GaAlSb2", "space_group": "P-4m2", "property": "a dopant's or impurity's charge states, levels and formation energy", "of": {"defect": "B on Sb's site"}, "series": ["Guests on Sb's site in GaAlSb2 (P-4m2)", "B on Sb's site in different crystals"], "results": {"r²SCAN+rVV10": {"method": {"name": "r²SCAN+rVV10 supercell at one k-point, searched from several starting structures in PBEsol, corrected for its size, and set against HSE06's band edges, with the energies of the states that are stable or nearly so from a larger supercell of 96 atoms at four k-points", "program": "VASP 6.6.1 for the supercells and the alignment of the band edges, and our DFT code for the host's permittivities, gap in HSE06 and competing phases, with our own scripts for the search, the relaxations and the size correction", "known_error": "As it's run here, against 16 measured levels of s and p elements on a site (12 in Si or Ge), this method was 0.09 eV off on average, or 7% of the gap (34% at worst), where guessing mid-gap is 31% off. That passed our mark. It gave no value for 2 more. The tests of the method as it's run here weren't blind: the calculation, and our rules for which values count, were refined after results on those cases had been seen, though nothing was fitted to them. Formation energies were checked only for 8 interstitial 3d metals in Si, and were 0.43 eV (16%) from measured ones on average, and mostly too low.", "formation_energies": "They are VASP's, all raised by 0.06 eV, which is our DFT code's difference from it on single points at a charge of −2, each with its own elements. That is because VASP's PAW files here are lighter."}, "values": {"host_band_gap_in_HSE06_eV": 1.09, "stable_charges": [0, -1, -2], "further_charges_may_be_stable": true, "transition_levels": [{"charges": "0/-1", "rests_on": "a hydrogen-like model with r²SCAN's band mass", "above_valence_band_eV": 0.02, "below_conduction_band_eV": 1.07, "kind": "shallow acceptor"}, {"charges": "-1/-2", "rests_on": "a hydrogen-like model with r²SCAN's band mass", "above_valence_band_eV": 0.09, "below_conduction_band_eV": 1.01, "kind": "shallow acceptor"}], "formation_energy_with_fermi_level_at_valence_band_top_eV": {"0": 2.81, "-1": 2.83, "-2": 2.92}, "formation_energy_with_fermi_level_in_mid_gap_eV": 1.83, "growth_for_these_energies": {"favours_the_defect": "most", "chemical_potentials_from_elements_at_0_K_eV": {"B": -0.07, "Sb": -0.41}, "in_equilibrium_with": ["elemental Ga", "solid Al₂₃B₅₀ from the Materials Project", "solid GaSb from the Materials Project", "solid AlSb from the Materials Project"]}}, "bader_charges": {"method": "Bader's partition of r²SCAN+rVV10's density in our DFT code, on VASP's structures and spins, in units of e. They are usually much smaller than formal charges.", "by_the_cell's_charge": {"−2": {"guest": -1.74, "atom_that_it_replaces": -1.12, "nearest_neighbours": [{"element": "Ga", "count": 2, "mean_charge": 0.46, "in_the_perfect_crystal": 0.4}, {"element": "Al", "count": 2, "mean_charge": 1.84, "in_the_perfect_crystal": 1.85}]}}}, "second_code": {"method": "Our DFT code repeated the stable states in r²SCAN+rVV10 as single points on VASP's structures and spins, with its own PAW files and its own energies of the elements. It then searched each for a lower electronic state, with the spin free and the atoms held. The structures, the band edges, any change in a larger supercell and any hydrogen-like estimate are taken from the first calculation, so those aren't checked.", "formation_energy_from_the_elements_in_mid_gap": {"VASP_eV": 2.11, "dft_eV": 2.17, "difference_as_percent": 2.8}, "search_by_charge": {"−2": "It found no state more than 0.05 eV lower."}}}, "HSE06": {"method": {"name": "HSE06 supercell at one k-point, with the atoms relaxed from where r²SCAN+rVV10 left them after a search in PBEsol, and corrected for its size, with r²SCAN+rVV10's changes of energy in a larger supercell of 96 atoms at four k-points", "program": "Our DFT code, after the semilocal runs in VASP 6.6.1, with our own scripts for the search, the relaxations and the size correction", "known_error": "As it's run here, against 18 measured levels of s and p elements on a site (13 in Si or Ge), this method was 0.08 eV off on average, or 9% of the gap (36% at worst), and mostly too high, where guessing mid-gap is 32% off. That passed our mark. The tests of the method as it's run here weren't blind: the calculation, and our rules for which values count, were refined after results on those cases had been seen, though nothing was fitted to them."}, "values": {"host_band_gap_eV": 1.09, "stable_charges": [0, -1, -2], "further_charges_may_be_stable": true, "transition_levels": [{"charges": "0/-1", "rests_on": "a hydrogen-like model with r²SCAN's band mass", "above_valence_band_eV": 0.02, "below_conduction_band_eV": 1.07, "kind": "shallow acceptor"}, {"charges": "-1/-2", "rests_on": "a hydrogen-like model with r²SCAN's band mass", "above_valence_band_eV": 0.09, "below_conduction_band_eV": 1.01, "kind": "shallow acceptor"}]}}, "DD-RSH-CAM": {"method": {"name": "DD-RSH-CAM supercell at one k-point, with the atoms relaxed from where r²SCAN+rVV10 left them after a search in PBEsol, and corrected for its size, with r²SCAN+rVV10's changes of energy in a larger supercell of 96 atoms at four k-points", "program": "Our DFT code, after the semilocal runs in VASP 6.6.1, with our own scripts for the search, the relaxations and the size correction", "known_error": "As it's run here, against 16 measured levels of s and p elements on a site (13 in Si or Ge), this method was 0.10 eV off on average, or 10% of the gap (42% at worst), and mostly too high, where guessing mid-gap is 31% off. That passed our mark. It gave no value for 2 more. The tests of the method as it's run here weren't blind: the calculation, and our rules for which values count, were refined after results on those cases had been seen, though nothing was fitted to them."}, "values": {"host_band_gap_eV": 1.16, "stable_charges": [0, -1, -2], "further_charges_may_be_stable": true, "transition_levels": [{"charges": "0/-1", "rests_on": "a hydrogen-like model with r²SCAN's band mass", "above_valence_band_eV": 0.02, "below_conduction_band_eV": 1.14, "kind": "shallow acceptor"}, {"charges": "-1/-2", "rests_on": "a hydrogen-like model with r²SCAN's band mass", "above_valence_band_eV": 0.09, "below_conduction_band_eV": 1.07, "kind": "shallow acceptor"}]}}}, "agreement": "The functionals r²SCAN+rVV10, HSE06 and DD-RSH-CAM agree that this defect can turn negative (an acceptor level), and that it is stable at a charge of 0, −1 and −2. A level counts here however deep it is, and needn't dope the crystal. Further charges may be stable in each. Of the levels that can be compared, (0/−1) differs most: r²SCAN+rVV10, HSE06 and DD-RSH-CAM make it shallow by the same hydrogen-like model, and differ by under 1% of the gap. These results aren't independent: the hybrids start from r²SCAN+rVV10's structures and spins, or from each other's, and try no other charge, and r²SCAN+rVV10 takes HSE06's band edges.", "formation_energy_from_the_elements_in_mid_gap": {"about": "The guest comes from its element at 0 K, and any atom that it replaces returns to its own, so no compound limits their chemical potentials. The Fermi level is in the middle of HSE06's gap, and each method has its own lowest charge there. The elements have r²SCAN's structures and magnetic orders in each method, but for weak moments and moves worth under 0.05 eV, and any change that r²SCAN found in a larger supercell is added in each. Unless it's noted otherwise, the r²SCAN and rev-vdW-DF2 values are VASP's, shifted by our DFT code's difference from it on single points in r²SCAN. The HSE06 value comes from the same code and supercells as its levels, with no dispersion forces. The rev-vdW-DF2 value comes from single points in VASP on r²SCAN's structures and spins, at each charge within 0.5 eV of the lowest in r²SCAN. HSE06's and rev-vdW-DF2's formation energies haven't been checked against measurements.", "r²SCAN+rVV10": {"program": "VASP, shifted towards our DFT code", "charge": -2, "energy_eV": 2.17}, "HSE06": {"program": "our DFT code", "charge": -2, "energy_eV": 2.2, "by_charge_with_fermi_level_at_valence_band_top_eV": {"−2": 3.29}}, "rev-vdW-DF2": {"program": "VASP, shifted towards our DFT code", "charge": -2, "energy_eV": 1.59}, "agreement": {"on_the_sign": "they agree", "spread_eV": 0.61, "spread_as_percent_of_the_mean_size": 31}}, "explaining_quantities": {"about": "These are for the first supercell, and the charges that came out stable, except those whose energy is only an estimate. Each functional relaxes from the last one's structure, and stops once it's predicted to gain under 8 meV more (16 in r²SCAN, after its first step), so distances may be a few hundredths of an Å off its own minimum, or still the last one's. One k-point can split bonds that should be equal, by as much as 6% for a soft centre in a narrow gap, and so a splitting of that size doesn't show a real distortion. A guest's move off its site may be false too. Orbitals are Kohn–Sham ones at the supercell's one k-point, which misses the band edges, and count from that functional's own valence-band top with no correction for the cell's charge, so they aren't transition levels. The nearest atoms needn't all be bonded.", "host_band_edges_on_r²SCAN+rVV10's_structure_with_the_mean_potentials_aligned": {"r²SCAN+rVV10": {"valence_band_top_eV": 0.0, "conduction_band_bottom_eV": 0.73}, "HSE06": {"valence_band_top_eV": -0.23, "conduction_band_bottom_eV": 0.86}}, "host_static_permittivity_in_r²SCAN_principal_values": [13.6, 13.6, 13.6], "r²SCAN+rVV10": {"moments_and_shares": "within VASP's atomic spheres", "nearest_atoms_of_the_replaced_atom_Å": {"Ga": [2.65, 2.65], "Al": [2.66, 2.66]}, "by_charge": {"-2": {"no_atom_moved_in_this_functional": true, "nearest_atoms_Å": {"Ga": [2.11, 2.11], "Al": [2.13, 2.13]}, "guest_off_its_site_Å": 0.02, "largest_move_of_a_host_atom_Å": 0.55, "the_cell's_moment_μB": 0, "highest_filled_orbital": {"eV": -0.02, "percent_on_the_guest": 3}, "lowest_empty_orbital": {"eV": 1.47, "percent_on_the_guest": 2}}}}, "HSE06": {"moments_and_shares": "Hirshfeld's and Voronoi's, in our DFT code", "nearest_atoms_of_the_replaced_atom_Å": {"Ga": [2.65, 2.65], "Al": [2.66, 2.66]}, "by_charge": {"-2": {"nearest_atoms_Å": {"Ga": [2.12, 2.12], "Al": [2.13, 2.13]}, "guest_off_its_site_Å": 0.03, "largest_move_of_a_host_atom_Å": 0.55, "the_cell's_moment_μB": 0, "highest_filled_orbital": {"eV": -0.04, "percent_on_the_guest": 3}, "lowest_empty_orbital": {"eV": 1.86, "percent_on_the_guest": 2}}}}, "DD-RSH-CAM": {"moments_and_shares": "Hirshfeld's and Voronoi's, in our DFT code", "nearest_atoms_of_the_replaced_atom_Å": {"Al": [2.65, 2.65], "Ga": [2.66, 2.66]}, "by_charge": {"-2": {"nearest_atoms_Å": {"Ga": [2.12, 2.12], "Al": [2.12, 2.12]}, "guest_off_its_site_Å": 0.03, "largest_move_of_a_host_atom_Å": 0.55, "the_cell's_moment_μB": 0, "highest_filled_orbital": {"eV": -0.03, "percent_on_the_guest": 3}, "lowest_empty_orbital": {"eV": 1.86, "percent_on_the_guest": 2}}}}}, "structure": {"host": {"relaxed_in": "r²SCAN+rVV10", "relaxed_by": "our DFT code", "cell": {"a": 4.338, "c": 6.129}, "sites": [["Ga", "1a", 0, 0, 0], ["Al", "1c", 0.5, 0.5, 0.5], ["Sb", "2g", 0, 0.5, 0.2487]], "starting_structure": "an ordered model of a disordered alloy, made by putting other elements into a structure from the Materials Project or the Crystallography Open Database and relaxing it with the learned potential PET-OMat"}, "defect_in_r²SCAN+rVV10": {"supercell_vectors_Å": [[-4.338, -8.677, -6.129], [4.338, -8.677, 6.129], [-8.677, 4.338, 6.129]], "the_16_nearest_atoms_from_the_guest_by_charge_Å": {"-2": [["Ga", 0.0, -1.73, -1.21], ["Ga", 0.0, 1.74, -1.2], ["Al", 1.75, -0.01, 1.21], ["Al", -1.74, 0.01, 1.22], ["Sb", 2.13, -2.1, 2.95], ["Sb", 2.13, 2.09, 2.95], ["Sb", -2.14, -2.08, 2.95], ["Sb", -2.08, -2.12, -2.98], ["Sb", 2.06, 2.14, -2.98], ["Sb", -2.15, 2.09, 2.96], ["Sb", 2.07, -2.14, -2.99], ["Sb", -2.07, 2.15, -2.98], ["Sb", 4.22, -0.02, -0.01], ["Sb", -4.23, 0.02, 0.05], ["Sb", -0.01, -4.25, -0.06], ["Sb", 0.02, 4.26, -0.05]]}}}, "notes": {"on all the methods": ["Charges from 0 to −2 were calculated, in a supercell of 48 atoms whose images lie 11.5 Å apart. There, at one mean-value k-point, away from Γ, VASP relaxed 24 defect structures with PBEsol, and then, with r²SCAN+rVV10, the best at each charge that the defect held. A relaxation stops, often at its first step in the second functional, once it is predicted to gain under 4 meV more in the first or 8 meV in the second (16 after its first step), and that gain is counted. One that runs out of steps may have up to 50 meV left. The size correction (after Kumagai and Oba) uses a static permittivity of 13.6. Of the structures in PBEsol, 12 began from random distortions, at a charge of −2. Where PBEsol left other forms near the best there, the lowest few were relaxed in r²SCAN+rVV10 too. That stage found no clearly lower state that is counted.", "No run was made at a positive charge, since the search stops where PBEsol shows no level of the defect's own for more holes, so such a state isn't ruled out.", "Only the nearest neighbours are listed, so longer bonds may be left out.", "Every value leaves out spin–orbit coupling, which in r²SCAN+rVV10 narrows the host's gap by 0.21 eV (28%).", "The host was relaxed with its symmetry kept. On a coarser k-mesh that both codes took, VASP's gap with the supercell's PAW files differs from our DFT code's in HSE06 by +0.032 eV (+2.9%), and in DD-RSH-CAM by +0.132 eV (+11.2%). The conduction-band bottom is set by our DFT code's gap, so depths below it from VASP's cells would change by as much against VASP's own.", "DD-RSH-CAM's share of exact exchange comes from the electronic permittivity in r²SCAN, and wasn't made self-consistent. Fitted to the screening in the random-phase approximation on r²SCAN's bands, its inverse range is 1.15 Å⁻¹.", "The search can still miss a lower structure. In 91 settled defects of a random sample, twelve further random starting structures at each charge that they held lowered the least energy at some Fermi level by over 0.1 eV in 11, in r²SCAN's first supercell. The median of those falls was 0.4 eV (17% of the gap), and the largest 1.9 eV. Counting unstable charges too, 27 of 424 states fell by over 0.1 eV. This record's values include no such further random structures.", "To scale any error here, 0.1 eV is 9.1% of this crystal's gap in HSE06. The tests and other runs of ours that the methods' notes cite mostly used earlier builds of the programs."], "on r²SCAN+rVV10": ["Aligned by the mean electrostatic potential, HSE06's valence-band top lies 0.23 eV below r²SCAN+rVV10's, and its conduction-band bottom 0.13 eV above r²SCAN+rVV10's, whose gap is 0.73 eV with the supercell's settings. Unless it is said below, a deep level stays put while those edges move, so its depth changes by that edge's shift.", "With r²SCAN+rVV10, VASP also relaxed the states that are stable or nearly so in a larger supercell, of 96 atoms whose images lie 15.0 Å apart, and corrected them likewise. That changed their energies by −0.07 eV at −2. In that cell they and the perfect crystal were last relaxed with four k-points in place of one, which by itself changed their energies by up to 0.01 eV. The results include those changes, while the structures are the first cell's. Any other charge takes the change of the nearest one that was repeated. Counting from the valence-band top, the first cell alone gave (0/−1) shallow, about 0.022 eV from the valence-band top by a hydrogen-like model; (−1/−2) shallow, about 0.087 eV from the valence-band top by a hydrogen-like model.", "The level (0/−1) is shallow: no deeper state of its hole was found by a search that began in PBEsol, and a hydrogen-like model with a calculated band mass of 0.3 free-electron masses binds it by roughly 0.022 eV. The level (−1/−2) is shallow: no deeper state of its hole was found by a search that began in PBEsol, and a hydrogen-like model with a calculated band mass of 0.3 free-electron masses binds it by roughly 0.087 eV.", "At a charge of −2, it has 2 Ga at 2.11 Å and 2 Al at 2.13 Å, where Sb had 2 Ga at 2.65 Å and 2 Al at 2.66 Å.", "These energies put the crystal 4 meV per atom above its competing phases of other formulas, which is within the functional's error, so it is taken as level with them, which narrows the chemical potentials' range or fixes them.", "The chemical potentials rest on energies at 0 K in r²SCAN+rVV10, by our DFT code, of the elements, the host and any competing phases, each relaxed within its symmetry and searched for lower magnetic states in small cells. Those phases were picked from lists of known and predicted crystals by earlier calculations and learned potentials' estimates, so one may have been missed. Unmeasured cells that seem to be only the host with a little of the guest weren't counted.", "The potentials depend on a compound of which our lists have no measured structure. If it isn't really so stable, the defect would usually cost less."], "on HSE06": ["Our DFT code then relaxed the perfect cell and two of the defect's structures in HSE06, on the same lattice but without dispersion forces. The perfect cell's atoms moved by up to 0.01 Å, which gained 0.00 eV, and the defect's structures were given the same moves beforehand. The valence-band top and the gap of 1.09 eV are HSE06's by our DFT code for the crystal's own cell, whose atoms were relaxed likewise, but on a k-mesh and with its symmetry kept. That hardly changed the gap.", "At each structure's end our DFT code searched for a lower electronic state, with the net spin free. The atoms were held in that search, so it can miss a state that is lower only once they have moved. For the states that count it found none more than 0.03 eV lower.", "With r²SCAN+rVV10, VASP also relaxed the states that are stable or nearly so in a larger supercell, of 96 atoms whose images lie 15.0 Å apart, and corrected them likewise. That changed their energies by −0.07 eV at −2. In that cell they and the perfect crystal were last relaxed with four k-points in place of one, which by itself changed their energies by up to 0.01 eV. HSE06 wasn't run in that cell, and its energies at those charges are given the same changes. Any other charge takes the change of the nearest one that was repeated.", "As the Fermi level rises through the gap, the defect's charge goes from 0 to −1, then −2. (0/−1) is shallow: no deeper state of its hole was found, and a hydrogen-like model with a calculated band mass of 0.3 free-electron masses binds it by roughly 0.022 eV. (−1/−2) is shallow: no deeper state of its hole was found, and a hydrogen-like model with a calculated band mass of 0.3 free-electron masses binds it by roughly 0.087 eV. No positive state was found to be stable in the gap.", "Counting from the valence-band top, the study from r²SCAN+rVV10's energies, in the same gap, has (0/−1) shallow, about 0.022 eV from the valence-band top by a hydrogen-like model; (−1/−2) shallow, about 0.087 eV from the valence-band top by a hydrogen-like model.", "At a charge of −2, it has 2 Ga at 2.12 Å and 2 Al at 2.13 Å, where Sb had 2 Ga at 2.65 Å and 2 Al at 2.66 Å.", "In HSE06 some of the charge is in a band at a charge of −1, so that state is left out.", "The defect's own relaxation in HSE06 gained 0.01 eV at −2.", "These further numbers aren't settled. A state at a charge of −1 isn't counted, since some of the charge is in a band. If it is counted, then by HSE06's own states, at −1 and −2, (−1/−2) lies 0.31 eV above the valence-band top. The energy of so spread a hole depends on the cell. At its one k-point, the perfect crystal's highest filled level lies 0.19 eV below the valence-band top, and the hole gains up to 0.09 eV by exchange with itself.", "A shallow level's depth isn't the hybrid's own, since the model takes the mass and permittivity that the study in r²SCAN used."], "on DD-RSH-CAM": ["Our DFT code then relaxed the perfect cell and two of the defect's structures in DD-RSH-CAM, on the same lattice but without dispersion forces. The perfect cell's atoms moved by up to 0.02 Å, which gained 0.02 eV, and the defect's structures were given the same moves beforehand. The valence-band top and the gap of 1.16 eV are DD-RSH-CAM's by our DFT code for the crystal's own cell, whose atoms were relaxed likewise, but on a k-mesh and with its symmetry kept. That narrowed the gap by 0.01 eV. DD-RSH-CAM's share of exact exchange falls from 100% at short range to 8% at long range, which is the inverse of the crystal's electronic permittivity, and is half way between at 0.4 Å.", "At each structure's end our DFT code searched for a lower electronic state, with the net spin free. The atoms were held in that search, so it can miss a state that is lower only once they have moved. For the states that count it found none more than 0.03 eV lower.", "With r²SCAN+rVV10, VASP also relaxed the states that are stable or nearly so in a larger supercell, of 96 atoms whose images lie 15.0 Å apart, and corrected them likewise. That changed their energies by −0.07 eV at −2. In that cell they and the perfect crystal were last relaxed with four k-points in place of one, which by itself changed their energies by up to 0.01 eV. DD-RSH-CAM wasn't run in that cell, and its energies at those charges are given the same changes. Any other charge takes the change of the nearest one that was repeated.", "As the Fermi level rises through the gap, the defect's charge goes from 0 to −1, then −2. (0/−1) is shallow: no deeper state of its hole was found, and a hydrogen-like model with a calculated band mass of 0.3 free-electron masses binds it by roughly 0.022 eV. (−1/−2) is shallow: no deeper state of its hole was found, and a hydrogen-like model with a calculated band mass of 0.3 free-electron masses binds it by roughly 0.087 eV. No positive state was found to be stable in the gap.", "Counting from the valence-band top, the study from r²SCAN+rVV10's energies, in HSE06's gap of 1.1 eV, has (0/−1) shallow, about 0.022 eV from the valence-band top by a hydrogen-like model; (−1/−2) shallow, about 0.087 eV from the valence-band top by a hydrogen-like model.", "At a charge of −2, it has 2 Ga at 2.12 Å and 2 Al at 2.12 Å, where Sb had 2 Al at 2.65 Å and 2 Ga at 2.66 Å.", "In DD-RSH-CAM some of the charge is in a band at a charge of −1, so that state is left out.", "The defect's own relaxation in DD-RSH-CAM gained 0.00 eV at −2.", "These further numbers aren't settled. A state at a charge of −1 isn't counted, since some of the charge is in a band. If it is counted, then by DD-RSH-CAM's own states, at −1 and −2, (−1/−2) lies 0.37 eV above the valence-band top. The energy of so spread a hole depends on the cell. At its one k-point, the perfect crystal's highest filled level lies 0.19 eV below the valence-band top, and the hole gains up to 0.14 eV by exchange with itself.", "A shallow level's depth isn't the hybrid's own, since the model takes the mass and permittivity that the study in r²SCAN used."]}, "run_times": ["HSE06 single point, with a search for lower states, in our DFT code (48 atoms): 144 s on 8 vCPUs (AMD EPYC).", "HSE06 relaxation, with a search for lower states, in our DFT code, 3 runs (48 atoms): 100 to 243 s each on 8 vCPUs (AMD EPYC).", "HSE06 band edges of the host in our DFT code (4 atoms): 7 s on 16 vCPUs (AMD EPYC).", "HSE06 relaxation of the host's own cell in our DFT code (4 atoms): 20 s on 8 vCPUs (Intel Xeon).", "HSE06 band edges of the host in our DFT code (4 atoms): 28 s on 8 vCPUs (Intel Xeon).", "DD-RSH-CAM single point, with a search for lower states, in our DFT code (48 atoms): 256 s on 8 vCPUs (AMD EPYC).", "DD-RSH-CAM relaxation, with a search for lower states, in our DFT code, 3 runs (48 atoms): 185 to 423 s each on 8 vCPUs (AMD EPYC).", "DD-RSH-CAM band edges of the host in our DFT code (4 atoms): 7 s on 16 vCPUs (AMD EPYC).", "DD-RSH-CAM relaxation of the host's own cell in our DFT code (4 atoms): 11 s on 8 vCPUs (AMD EPYC).", "DD-RSH-CAM band edges of the host in our DFT code (4 atoms): 43 s on 8 vCPUs (Intel Xeon).", "HSE06 single point of a reference in our DFT code, 2 runs (2 to 12 atoms): 18 s each on 8 vCPUs (AMD EPYC).", "r²SCAN+rVV10 single point, with a search for lower states, in our DFT code, 2 runs (48 atoms): 57 to 113 s each on 8 vCPUs (AMD EPYC, Intel Xeon).", "r²SCAN+rVV10 single point of a reference in our DFT code, 2 runs (2 to 12 atoms): 3 to 5 s each on 8 vCPUs (AMD EPYC, Intel Xeon)."]}